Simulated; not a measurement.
{"formula": "Cs3Sb2I9", "space_group": "P-3m1", "property": "relaxed structure and ground state", "method": {"name": "vdW-DF2", "program": "VASP 6.6.1", "in_general": "The crystal is relaxed with density functional theory in VASP, a plane-wave PAW code, using vdW-DF2, a nonlocal van der Waals functional, with spin. DFT starts from a learned potential's guess (PET-MAD or PET-OMat) where that lies near the starting structure, and from the starting structure too where the guess goes far. A few collinear magnetic orders are tried wherever a moment survives, and the relaxation keeps the starting symmetry unless such an order lowers it. All this is at 0 K, for perfectly ordered crystals, without zero-point energy, spin–orbit coupling or a Hubbard U. VASP gives the energies, forces and stresses, and our own optimiser moves the atoms and the cell, with the stress corrected for the finite cutoff.", "caveats": ["Spin–orbit coupling, which is left out, may narrow this gap. In our tests on 207 iodides, pooled over methods from PBE and r²SCAN to hybrids and G₀W₀, it took 0.2 eV off the gap in the median, and up to 0.5."]}, "values": {"volume_Å3_per_atom": 50.62, "density_g_per_cm3": 4.18, "formation_energy_eV_per_atom": -0.951, "band_gap_eV": 1.47, "least_direct_gap_eV": 1.5, "magnetic_order": "none"}, "structure": {"cell": {"a": 8.709, "c": 10.787}, "sites": [["Cs", "1a", 0, 0, 0], ["Cs", "2d", "1/3", "2/3", 0.3241], ["Sb", "2d", "1/3", "2/3", 0.8061], ["I", "3e", 0.5, 0, 0], ["I", "6i", 0.1651, 0.8349, 0.6604]], "relaxed_in": "vdW-DF2", "starting_structure": "a measured one from the Crystallography Open Database", "before_relaxation": {"space_group": "P-3m1", "cell": {"a": 8.435, "c": 10.39}, "sites": [["Cs", "1a", 0, 0, 0], ["Cs", "2d", "1/3", "2/3", 0.3257], ["Sb", "2d", "1/3", "2/3", 0.8096], ["I", "3e", 0.5, 0, 0], ["I", "6i", 0.1677, 0.8323, 0.6608]]}}, "measured": ["Measured at an unlisted temperature: a = 8.435 Å and c = 10.390 Å (Zhurnal Strukturnoi Khimii 40, 705, 1999; COD 1520793). The relaxed volume is 10.7% larger. In the measured cell, the relaxed fractional coordinates put every atom within 0.04 Å of its measured place."], "notes_on_the_results": {"notes": ["Relaxed Cs₃Sb₂I₉: space group P-3m1, 14 atoms in the primitive cell, 50.62 Å³ per atom, 4.18 g/cm³", "Neighbours: Cs1 has 12 I (6 at 4.35 and 6 at 4.43 Å) [CsI₁₂ cuboctahedron]. Cs2 has 12 I (3 at 4.31, 6 at 4.36 and 3 at 4.43 Å) [CsI₁₂ cuboctahedron]. Sb has 6 I (3 at 2.98 and 3 at 3.27 Å) [SbI₆ octahedron, angles 83 to 95°]. I1 has 2 Sb at 3.27 Å (180° apart) and 4 Cs (2 at 4.31 and 2 at 4.35 Å). I2 has 1 Sb at 2.98 Å and 4 Cs (2 at 4.36 and 2 at 4.43 Å).", "Formation energy: −0.951 eV per atom, from bcc Cs (space group Im-3m), rhombohedral Sb (space group R-3m) and solid I₂ (space group Cmce).", "Magnetism: no moments survive from a start with parallel spins.", "Band gap (vdW-DF2): 1.47 eV, indirect, from a point near k = (0.15, 0.1, 0.01) to Γ. At their nearest, the two edges' k-points lie 0.18 Å⁻¹ apart. The least direct gap is 1.50 eV, at Γ. Spin–orbit coupling, which is left out, may narrow this gap. In our tests on 207 iodides, pooled over methods from PBE and r²SCAN to hybrids and G₀W₀, it took 0.2 eV off the gap in the median, and up to 0.5. Here k is in the reciprocal axes of the conventional cell."]}, "run_times": {"this_calculation": ["VASP, vdW-DF2 single point (14 atoms, 9 k-points, spin-polarised, light settings): 84 s on 16 vCPUs (AMD EPYC).", "The learned potential PET-OMat, finite-difference Hessian to precondition DFT's relaxation, 2 runs (14 atoms): 10 s each on 4 vCPUs (AMD EPYC).", "VASP, vdW-DF2 relaxation, 2 runs (14 atoms): 4.5 min (36 k-points, 3 steps) and 8.0 min (9 k-points, 5 steps) on 16 vCPUs.", "VASP, vdW-DF2 single point with band energies (14 atoms, 18 k-points, bands at 80 k-points): 9.4 min on 16 vCPUs (AMD EPYC).", "Together these used 6.2 vCPU-hours."]}}